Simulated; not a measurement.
{"formula": "HoMoO4F", "space_group": "P2_1/c", "property": "elastic stiffness", "method": {"name": "r²SCAN, from the stresses under strains of about 1% with the atoms relaxed, at 0 K", "program": "our DFT code", "known_error": "In our tests of r²SCAN on semiconductors and insulators without moments, the bulk modulus was typically 6% from the measured one (167 crystals), and the shear modulus 4%, mostly too high (57)."}, "notes": ["The constants are the independent ones, in Voigt's notation, with x along a and y in the plane of a and b.", "The first three moduli are a polycrystal's, as Hill's means of Reuss's and Voigt's bounds, and they give the sound speeds and the Debye temperature. The hydrostatic bulk modulus is a single crystal's, in the limit of zero pressure. The minimum conductivity is Cahill's estimate of what vibrations alone would carry in the same solid fully disordered, at high temperature, and isn't the crystal's.", "An elastically stable crystal can still have unstable vibrations.", "With 4f held in the core, any softening from those electrons' order or their response to a strain is left out. In our tests on 19 such crystals of trivalent lanthanides, eight of them elements, the bulk modulus was typically 4% from the measured one.", "The remaining notes are on the crystal's structure and ground state.", "Ho is calculated as trivalent, with its 4f electrons held in the core, so their moment and levels are left out. Its PAW file is pslibrary's, regenerated with an added f projector that was set by agreement with VASP.", "The gap in r²SCAN is usually too narrow, but the 4f levels that are left out, above all Pr's and Tb's, can really lie inside a wide gap, and make the real one narrower still."], "structure": {"cell": {"a": 5.178, "b": 12.224, "c": 6.613, "beta": 113.17}, "sites": [["Ho", "4e", 0.1387, 0.0509, 0.3005], ["Mo", "4e", 0.4222, 0.1435, 0.8709], ["O", "4e", 0.1914, 0.0652, 0.9622], ["O", "4e", 0.2613, 0.6536, 0.4051], ["O", "4e", 0.3081, 0.2226, 0.2942], ["O", "4e", 0.4968, 0.0691, 0.6633], ["F", "4e", 0.0436, 0.5985, 0.9623]], "relaxed_in": "r²SCAN", "starting_structure": "a calculated one from the Materials Project"}, "values": {"bulk_modulus_GPa": 95.9, "shear_modulus_GPa": 42.5, "young_modulus_GPa": 111, "poisson_ratio": 0.31, "elastically_stable": true, "elastic_constants_GPa": {"C11": 155, "C12": 69.7, "C13": 65.3, "C22": 151, "C23": 62.1, "C33": 164, "C44": 39.0, "C55": 43.7, "C66": 41.4, "C15": -2.5, "C25": 4.2, "C35": -12.2, "C46": 4.7}, "density_g_per_cm3": 5.94, "hydrostatic_bulk_modulus_GPa": 95.8, "bulk_modulus_bounds_GPa": [95.8, 96.1], "shear_modulus_bounds_GPa": [42.0, 43.0], "universal_anisotropy_index": 0.13, "bulk_over_shear_modulus": 2.26, "young_moduli_along_x_y_z_GPa": [114, 110, 124], "linear_compressibilities_along_x_y_z_per_TPa": [3.38, 3.64, 3.43], "longitudinal_sound_speed_km_per_s": 5.07, "transverse_sound_speed_km_per_s": 2.68, "mean_sound_speed_km_per_s": 2.99, "debye_temperature_K": 372, "minimum_lattice_thermal_conductivity_W_per_m_K": 1.0}, "ground_state": {"method": "r²SCAN", "program": "our DFT code", "energy_above_hull_meV_per_atom": 0, "magnetic_order_without_4f_moments": "none"}, "run_times": {"this_property": ["Our DFT code, r²SCAN relaxation in a fixed cell for the elastic constants, 9 runs (28 atoms, 48 k-points): from 21 s (3 steps) to 42 s (6 steps) on 16 vCPUs (AMD EPYC), summing to 5.0 min."]}}